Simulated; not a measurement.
{"formula": "MoN", "space_group": "P-6m2", "property": "dilute substitutional solute", "of": {"solute": "W"}, "method": {"name": "r²SCAN supercell, relaxed in a fixed cell and corrected for its strain", "program": "dft", "known_error": "In pure non-magnetic metals, plain r²SCAN missed 22 measured heats of solution by 0.13 eV on average and up to 0.5, 32 changes of volume by 0.6 Å³ and up to 3.8, with transition metals' the worst, and 18 bindings with a vacancy by 0.07 eV and up to 0.2, and all three heats at saturation were 0.3 to 0.7 eV too high; no compound was checked."}, "notes": ["One atom of W took the place of one of Mo or N in a supercell of 64 atoms that repeats every 9.5 Å, and the atoms were relaxed in the fixed cell. Each of two unlike sites was calculated."], "caution": "Some of these results are doubtful; see the notes after them.", "structure": {"cell": {"a": 2.862, "c": 2.84}, "sites": [["Mo", "1a", 0, 0, 0], ["N", "1d", "1/3", "2/3", 0.5]], "relaxed_in": "r²SCAN", "starting_structure": "a calculated one from the Open Quantum Materials Database"}, "values": {"replaces": "Mo", "heat_of_solution_from_its_element_eV": 0.38, "chemical_potential_of_the_replaced_atom_for_that_heat_from_its_element_eV": 0.0, "heat_of_solution_at_saturation_eV": 0.39, "change_of_volume_Å3_per_solute_atom": 0.3}, "ground_state": {"method": "r²SCAN", "program": "dft", "energy_above_hull_meV_per_atom": 140, "magnetic_order": "none"}, "notes_on_the_results": {"notes": ["Its heat of solution on Mo is 0.38 eV, counted from bcc W (space group Im-3m). By these energies the host lies above a mixture of other phases, and so can't grow in equilibrium. The conditions that those would set stand in for its growth, with a chemical potential, counted from the element at 0 K, of 0.00 eV for Mo. The heat would be 5.87 eV on N. At saturation the heat on Mo is 0.39 eV, with chemical potentials, counted from the elements at 0 K, of −0.01 eV for W and 0.00 eV for Mo, in equilibrium with elemental Mo and solid WMo₇ from Alexandria. That heat depends on how stable solid WMo₇ really is, for which only a predicted structure was used. The higher the heat at saturation, the less dissolves. The host lies 140 meV per atom above its competing phases of other formulas, and is taken as level with them for the chemical potentials, which is a convention: setting them by the host and some of those phases could move a heat by many times that much.", "With the W on Mo, relaxing moves the nearest atoms: 6 N by 0.03 Å inwards. The W stays on the site, and as nearest neighbours has 6 N at 2.15 Å. By the cell's stress and the host's bulk modulus, each atom of W would swell the crystal by 0.3 Å³, or 3% of a mean atom's volume. The W has next to no moment.", "On N the W would change the volume by +17.5 Å³, ends 0.53 Å off the site, and has 6 Mo at 2.35 to 2.60 Å and 1 N at 2.36 Å.", "No site between the atoms was calculated. Each cell was relaxed again after the W had been pushed 0.3 Å off its place, so that no symmetry could hold it. That lowered the cell's energy by 0.67 eV for the lone W on N, and the results above are for that form. A lower form may still have been missed. Zero-point motion and the entropy of vibrations are left out.", "The remaining notes are on the crystal's structure and ground state.", "Another structure of this formula, a measured one (COD 1532798) in space group P6_3mc, lies 107 meV per atom below the crystal."]}, "run_times": {"this_property": ["Choice of a supercell: 4 s on 16 vCPUs (AMD EPYC).", "r²SCAN single point (2 atoms, 6,912 k-points): 7 s on 4 vCPUs (Intel Xeon 6975P-C).", "r²SCAN single point, 2 runs (2 atoms, 6,912 k-points): 12 to 14 s each on 4 vCPUs (AMD EPYC).", "r²SCAN single point, 6 runs (64 atoms): from 40 s (3×3×3 k-mesh, spin-polarised) to 3.2 min (6×6×6 k-mesh) on 16 vCPUs (AMD EPYC), summing to 9.0 min.", "r²SCAN relaxation in a fixed cell, 7 runs (64 atoms, 3×3×3 k-mesh): from 27 s (3 steps) to 1.9 min (9 steps) on 16 vCPUs (AMD EPYC), summing to 6.7 min.", "Together these used 4.2 vCPU-hours.", "Its runs, timed or not, include those on the perfect crystal, but not any shared ones behind its elements' energies and its competing phases."]}}